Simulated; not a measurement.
{"title": "Diffusion of Cu through ordered Ti₂CN, by Ti vacancies", "series": ["Cu in conducting nitrides, on a metal's site", "Guests in ordered Ti₂CN, on the Ti site"], "method": "Plane-wave PAW DFT in our DFT code, in a neutral periodic cell of the ideal crystal, of fixed size, at 0 K, with no zero-point energy or spin–orbit coupling. The learned potential PET-OMat-S 1.0 proposed starting structures, and gives none of the values. r²SCAN relaxed them with quicker settings: a 2×2×2 k-mesh, a smearing of 0.2 eV, coarser grids, larger cores for a host's late metals, and plane waves that fade out around 390 eV. r²SCAN's energies are single points at those structures, on a 6×6×6 mesh (interpolated from a coarser one) with that cutoff at 510 eV and a search for lower electronic and magnetic states, and are extrapolated from a smearing of 0.1 eV to none. PBEsol, RPBE and optB86b-vdW gave single points on the coarse mesh, with spin only where r²SCAN has moments and with those structures stretched to each one's own lattice, and take r²SCAN's correction for the mesh. HSE06 did likewise at r²SCAN's lattice, for r²SCAN's lowest form and highest saddle alone, though a hybrid on so coarse a mesh is unreliable in a conductor.", "search": "The potential found 23 forms and tried 120 paths between them. r²SCAN then made 16 relaxations, screened the saddles that could matter by single points, and made 8 climbing-image elastic bands, from bent starts. No saddle's vibrations were calculated. The search allows one vacancy, within 5.4 Å of the guest, and at most one host atom on a wrong site, so it leaves out clusters of vacancies. This is diffusion through the perfect lattice, while in a real film grain boundaries are often much faster.", "definitions": "The migration barrier is the highest saddle of the lowest path found on which the guest can travel without end, over the defect's lowest form. The pair has to travel as a whole, so the vacancy must also get round the guest, or leave it and come back. A binding energy is positive where the two attract. The activation energies are the highest saddle over the lone guest on its site, with and without the cost of making the vacancy, and hold at low temperature while few guests are paired. But where a vacancy costs less than the binding energy, most guests on these sites are paired in equilibrium, so the one with equilibrium vacancies counts from the pair, and equals the migration barrier. Clusters aren't allowed for. A guest that prefers another sort of site has to pay that difference too. A removed host atom joins its own pure element (hexagonal close-packed Ti; diamond; N₂ gas), so energies for different sites aren't for one equilibrium. A relaxation volume is by how much the defect would swell the crystal at a fixed shape (which the bulk modulus also assumes), and directions are on the conventional cell's three axes.", "known_errors": "Against measurements, the main method's activation energies with equilibrium vacancies, taken at a pure element's chemical potential or midway between the two and not at these records' narrower limits, were 51% off on average (2.25 eV, and at worst 101% too high, for Mo in MoSi₂) for 10 cases in TiC, ZrC, NbC, NiAl, MoSi₂, TiSi₂, CoSi₂ and TiN, and 9 were too high. That misses our mark for the values. The other functionals erred alike. The cell's size and the search's limits explain a part. The rest, which wasn't tested, is probably that real samples are off stoichiometry, and diffuse by clusters of defects or along boundaries. So diffusion in a real film may be many decades faster. The barrier wasn't checked apart from the other terms. In tests, a final mesh 1.6 times as dense moved 9 barriers by 0.01 eV on average (0.4% of their size, and 0.03 eV at most), and 21 vacancies' formation energies by 0.03 eV on average (1.4% of their size, and 0.13 eV at most). Cells of twice the size moved 14 barriers by 0.09 eV on average (3.0% of their size, and 0.39 eV at most), and 12 vacancies' formation energies by 0.07 eV on average (2.3% of their size, and 0.29 eV at most). VASP in our DFT code's place moved 7 barriers by 0.01 eV on average (0.3% of their size, and 0.02 eV at most), and 4 vacancies' formation energies by 0.01 eV on average (0.3% of their size, and 0.02 eV at most). The search can miss a lower path or form. Of 53 routes that a test searched again, twice as hard and with other potentials, 4 ended with a saddle or a resting form over 0.1 eV lower, and 2 with one that much higher, by up to 23% of the barrier. Binding energies are less sure in proportion. The denser mesh moved 7 of them by 0.03 eV on average (9% of their size, and 0.06 eV at most), and the larger cells moved 10 by 0.04 eV (10%, and 0.14 eV at most).", "host": {"name": "ordered Ti₂CN", "structure": "rock salt with C and N in the γ-LiFeO₂ order, as a model of the random alloy", "space_group": "I4_1/amd (141)", "r²SCAN lattice constants, Å": [4.272, 4.272, 8.582], "r²SCAN bulk modulus, GPa": 280, "supercell": "128 sites, at least 12.08 Å from their images", "formation energy, eV per atom": {"r²SCAN": -1.54, "PBEsol": -1.47, "RPBE": -1.24, "optB86b-vdW": -1.49}, "r²SCAN mean Bader charges, e": {"Ti": 1.83, "C": -1.9, "N": -1.76}}, "values": {"migration barrier, eV": {"r²SCAN": 3.38, "PBEsol": 3.5, "RPBE": 3.15, "optB86b-vdW": 3.41, "HSE06": 3.35}, "vacancy's formation energy, eV": {"against pure Ti": {"r²SCAN": 5.65, "PBEsol": 6.03, "RPBE": 5.2, "optB86b-vdW": 5.8}}, "activation energy with equilibrium vacancies, eV": {"against pure Ti": {"r²SCAN": 9.08, "PBEsol": 9.59, "RPBE": 8.4, "optB86b-vdW": 9.27}}, "binding energy of the lowest pair, eV": {"r²SCAN": -0.04, "PBEsol": -0.06, "RPBE": -0.04, "optB86b-vdW": -0.07}, "activation energy at a fixed concentration of vacancies, eV": {"r²SCAN": 3.43, "PBEsol": 3.56, "RPBE": 3.2, "optB86b-vdW": 3.47}, "r²SCAN binding energy of a pair 5.24 Å apart, eV": -0.1, "the path's highest hop that moves the guest": {"in which": "the guest moves 3.02 Å", "its top over the lowest pair, eV": {"r²SCAN": 0.77, "PBEsol": 0.79, "RPBE": 0.74, "optB86b-vdW": 0.75}}, "directions": "That barrier is for travel in all three dimensions.", "agreement": "r²SCAN, PBEsol, RPBE and optB86b-vdW put the migration barrier from 3.15 to 3.50 eV, a spread of 10% of r²SCAN's value."}, "rates": {"about": "Each is log₁₀ of a rate in s⁻¹, as ν exp(−E/kT) with that functional's energy. ν is 6.3 THz, the frequency in a sine-shaped well of the limiting hop's r²SCAN height, length and mass. That leaves out the entropy and the number of equivalent hops, which can add two or more decades, and an error of 0.1 eV is 0.75 decades at 400 °C.", "one pair's passages over the highest saddle": {"100 °C": {"r²SCAN": -32.9, "PBEsol": -34.5, "RPBE": -29.8, "optB86b-vdW": -33.2}, "400 °C": {"r²SCAN": -12.5, "PBEsol": -13.4, "RPBE": -10.8, "optB86b-vdW": -12.7}, "800 °C": {"r²SCAN": -3.1, "PBEsol": -3.7, "RPBE": -2.0, "optB86b-vdW": -3.2}}}, "the lowest form, in r²SCAN": {"form": "The guest is on a site of Ti, 0.51 Å from its centre. Empty site: Ti (2.5 Å from the guest).", "guest's nearest atoms' distances, Å": {"C": [1.92, 2.19, 2.19], "N": [2.01]}, "guest's Bader charge, e": 0.68, "guest's Bader volume, Å³": 9.9, "guest's moment, μB": 0.0, "relaxation volume, Å³": -0.1, "atoms around the guest (x y z from it, Å)": "C 0.41 0.00 1.87; N -1.94 0.00 -0.53; C 0.33 -2.12 -0.40; C 0.33 2.12 -0.40; N 2.60 0.00 -0.41; N 0.35 0.00 -2.65; Ti 0.29 -2.07 1.72; Ti 0.29 2.07 1.72; Ti -1.79 -2.04 -0.38; Ti -1.79 2.04 -0.38; Ti 2.48 0.00 1.74; Ti -1.78 0.00 -2.58; Ti 2.45 -2.09 -0.41; Ti 2.45 2.09 -0.41; Ti 0.33 2.10 -2.50; Ti 0.33 -2.10 -2.50; N -1.80 -2.23 1.74; N -1.80 2.24 1.74"}, "the highest saddle, in r²SCAN": {"on a hop in which": "an atom of Ti moves 2.81 Å", "that atom's nearest atoms' distances, Å": {"N": [1.83, 2.37], "C": [1.95, 2.03]}, "guest's nearest atoms' distances, Å": {"C": [1.91, 2.06, 2.28], "N": [2.11, 2.43]}, "guest's Bader charge, e": 0.56, "guest's Bader volume, Å³": 9.5, "guest's moment, μB": 0.0, "relaxation volume, Å³": 5.2, "atoms around the guest (x y z from it, Å)": "C 0.19 -0.15 1.89; C 0.19 2.01 -0.42; N -2.06 -0.14 -0.44; C 0.27 -2.23 -0.37; N 2.38 -0.26 -0.43; Ti 0.93 -1.26 -2.01; Ti 0.20 1.98 1.73; Ti -1.96 -0.16 1.80; Ti -1.94 1.95 -0.44; N -0.03 0.08 -2.80; Ti 0.19 -2.27 1.72; Ti 2.32 -0.17 1.75; Ti -1.89 -2.22 -0.50; Ti 2.29 1.85 -0.49; Ti 0.21 2.00 -2.54; Ti -1.98 -0.15 -2.60; N -1.94 1.98 1.75; Ti 2.47 -2.38 -0.31; N -1.93 -2.27 1.73; N 2.32 1.97 1.72"}, "path": {"about": "Energies here are r²SCAN's with the quicker settings, over form A, which is the lowest with the final ones. These hops can be repeated without end, and each round advances the guest by 2.14 Å along [0 1 0] on average.", "forms": {"A": {"energy, eV": 0.0, "form": "The guest is on a site of Ti, 0.51 Å from its centre. Empty site: Ti (2.5 Å from the guest)."}, "B": {"energy, eV": 0.41, "form": "The guest is on a site of Ti, 0.27 Å from its centre. Empty site: Ti (3.1 Å from the guest)."}, "C": {"energy, eV": 0.32, "form": "The guest is on a site of Ti, 0.31 Å from its centre. Empty site: Ti (3.0 Å from the guest)."}}, "hops": [{"from": "A", "to": "B", "in which": "the guest moves 2.56 Å", "top, eV": 0.83}, {"from": "B", "to": "C", "in which": "an atom of Ti moves 2.81 Å", "top, eV": 3.4}, {"from": "C", "to": "C", "in which": "the guest moves 3.02 Å", "top, eV": 0.81}, {"from": "C", "to": "B", "in which": "an atom of Ti moves 2.81 Å", "top, eV": 3.4}, {"from": "B", "to": "A", "in which": "the guest moves 2.56 Å", "top, eV": 0.83}]}, "run_times": ["r²SCAN relaxation of the perfect supercell, in our DFT code (128 atoms): 63 s on 16 vCPUs (AMD EPYC).", "r²SCAN single points at the full cutoff, on the fine mesh with a search for lower electronic states, and on the coarse mesh, in our DFT code, 9 runs (127 to 128 atoms): 790 to 1,534 s each on 16 vCPUs (AMD EPYC, Intel Xeon).", "single points in PBEsol, RPBE, optB86b-vdW, in our DFT code, 4 runs (127 to 128 atoms): 125 to 840 s each on 8 vCPUs (AMD EPYC).", "relaxations of a reference crystal or molecule in each functional, in our DFT code, 10 runs (1 to 8 atoms): 5 to 119 s each on 8 vCPUs (AMD EPYC).", "a search for forms and paths with the learned potential PET-OMat-S 1.0, which only proposes structures (127 atoms): 871 s on 8 vCPUs (AMD EPYC).", "a stretch of the search for the lowest path, which is many r²SCAN relaxations and elastic bands, in our DFT code (127 atoms): 2,660 s on 16 vCPUs (AMD EPYC).", "single points in HSE06, in our DFT code (127 atoms): 53 s on one H200.", "a search for single sites' forms with the learned potential PET-OMat-S 1.0, which only proposes structures, 2 runs (127 to 128 atoms): 53 to 212 s each on 4 vCPUs (AMD EPYC, Intel Xeon).", "r²SCAN relaxations of one site, in our DFT code, 2 runs (127 to 128 atoms): 65 to 420 s each on 8 vCPUs (AMD EPYC)."]}